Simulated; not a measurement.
{"formula": "BaMg2As2", "space_group": "P-3m1", "property": "surface energy and band edges", "of": {"face": "(0 0 0 1)", "termination": "half a plane of Ba, with As at 2.11 Å beneath it as cut"}, "method": {"name": "r²SCAN+rVV10 on a slab, with HSE06 for the band edges that are marked so", "program": "dft", "known_error": "In our tests on ten faces, ionisation energies were on average 0.4 eV off in HSE06 and 0.8 in r²SCAN, and up to 1.1 and 1.7 too low (MgO), and seven faces' affinities 0.3 and 0.4 eV off on average, and up to 0.9 and 1.2; the surface energy is untested."}, "notes": ["The band edges are the crystal's own, and leave out the face's states in the gap.", "The cut leaves half of one plane on each side, and a face that ends in a whole plane can have very different values.", "The cut breaks 17.3 Ba–As (3.34 Å) bonds per nm², for the two new faces together.", "The slab is bare and stoichiometric. A learned potential (PET-OMat) chose its cut and starting positions, from which r²SCAN+rVV10 relaxed it, with its middle held. A reconstruction may have been missed.", "The remaining notes are on the crystal's structure and ground state.", "The gap in r²SCAN+rVV10 is typically 20 to 30% too narrow, by our tests."], "caution": "Some of these results are doubtful; see the notes after them.", "structure": {"cell": {"a": 4.47, "c": 7.724}, "sites": [["Ba", "1a", 0, 0, 0], ["Mg", "2d", "1/3", "2/3", 0.3772], ["As", "2d", "1/3", "2/3", 0.7265]], "relaxed_in": "r²SCAN+rVV10", "starting_structure": "a calculated one from the Materials Project", "slab": {"atoms": 30, "thickness_A": 23.2, "surface_cell": {"a": 4.47, "b": 7.74, "gamma": 90.0}}}, "values": {"surface_energy_J_per_m2": 1.0, "ionisation_energy_eV": 1.63, "electron_affinity_eV": 0.23, "ionisation_energy_hse06_eV": 1.71, "electron_affinity_hse06_eV": 0.04, "gap_at_face_eV": 0.7, "empty_surface_states_below_conduction_bottom_eV": 0.71, "tensile_surface_stress_averaged_over_directions_N_per_m": 0.0, "outer_atoms_move_out_from_slab_middle_A": {"Ba": -0.43}}, "ground_state": {"method": "r²SCAN+rVV10", "program": "dft", "energy_above_hull_meV_per_atom": 0, "magnetic_order": "none"}, "notes_on_the_results": {"notes": ["The ionisation energy lies outside the usual range, so it may be wrong.", "The lowest of the face's empty states lies only 0.94 eV under the vacuum level, and so may reach well outside the face.", "Another cut of this face gives 0.83 J/m²."]}, "run_times": {"this_property": ["The learned potential PET-OMat, first guess at the structure, which DFT may not use (5 atoms): 8 s on 4 vCPUs (Intel Xeon).", "The learned potential PET-OMat, screening and relaxations of candidate slabs, 3 runs (at most 128 atoms): from 19 s (1 face) to 3.0 min (12 faces) on 16 vCPUs (AMD EPYC), summing to 3.8 min.", "r²SCAN+rVV10 relaxation in a fixed cell, 7 runs (cell with vacuum): from 9 s (15 atoms, 16 k-points, 2 steps) to 38 s (60 atoms, 6 k-points, 4 steps) on 16 vCPUs (AMD EPYC), summing to 2.5 min.", "r²SCAN+rVV10 relaxation in a fixed cell (10 atoms, 16 k-points, cell with vacuum, 4 steps): 12 s on 4 vCPUs (AMD EPYC).", "r²SCAN+rVV10 single point, 7 runs (cell with vacuum): from 13 s (20 atoms, 15 k-points) to 34 s (40 atoms, 9 k-points) on 16 vCPUs, summing to 2.4 min.", "r²SCAN+rVV10 single point, 9 runs: from 5 s (5 atoms, 100 k-points) to 21 s (20 atoms, 12 k-points, cell with vacuum) on 4 vCPUs (AMD EPYC), summing to 1.8 min.", "r²SCAN+rVV10 single point with band energies, 4 runs (cell with vacuum): from 9 s (15 atoms, 25 k-points, bands at 16 k-points) to 61 s (60 atoms, 9 k-points, bands at 16 k-points) on 16 vCPUs (AMD EPYC), summing to 2.6 min.", "r²SCAN+rVV10 single point with band energies, 2 runs (5 atoms, bands at 1 k-point): 5 s (75 k-points) and 6 s (144 k-points) on 4 vCPUs (AMD EPYC).", "HSE06 single point with band energies (5 atoms, 144 k-points, bands at 1 k-point): 18 s on 16 vCPUs (AMD EPYC).", "HSE06 single point, 4 runs (cell with vacuum): from 28 s (10 atoms, 9 k-points) to 31 min (40 atoms, 4 k-points) on 16 vCPUs (AMD EPYC), summing to 42 min.", "Together these used 15 vCPU-hours.", "These runs were for 4 cuts of its faces together."]}}